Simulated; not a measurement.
{"formula": "Rh4AuGa3", "space_group": "P4/mmm", "property": "Bader charges", "method": {"name": "r²SCAN, with Bader's analysis of the density", "program": "our DFT code", "known_error": "In our tests on over 100 crystals, our DFT code's and VASP's mean charges of an element differed by 0.01 e in the median, and by about 0.3 e at most, in perchlorates, where our DFT code's match a calculation with all the electrons."}, "notes": ["A Bader charge is not an oxidation state: in a salt it's usually smaller, and in an alloy it also counts how the atoms share the space.", "Our own script averages the atoms' charges, and gives any maximum of the density on a bond between two like atoms of a non-metal or metalloid to those atoms.", "Electrons between the atoms, as in an electride, count as an atom's unless the density has a maximum there.", "The values leave out spin–orbit coupling."], "values": {"mean_charges_e": {"Rh": -0.43, "Au": -0.34, "Ga": 0.69}, "mean_basin_volumes_Å3": {"Rh": 15.8, "Au": 16.9, "Ga": 11.0}}, "structure": {"cell": {"a": 4.244, "c": 6.288}, "sites": [["Rh", "4i", 0, 0.5, 0.2677], ["Au", "1a", 0, 0, 0], ["Ga", "1b", 0, 0, 0.5], ["Ga", "1c", 0.5, 0.5, 0], ["Ga", "1d", 0.5, 0.5, 0.5]], "relaxed_in": "r²SCAN", "starting_structure": "a calculated one from the Alexandria database"}, "ground_state": {"method": "r²SCAN", "program": "our DFT code", "energy_above_hull_meV_per_atom": 50, "magnetic_order": "none"}, "run_times": {"this_property": ["Our DFT code, r²SCAN single point with Bader charges (8 atoms, 768 k-points): 27 s on 4 vCPUs (AMD EPYC)."]}}